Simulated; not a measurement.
{"formula": "TlCl2", "space_group": "I4_1/a", "property": "Seebeck coefficient against doping and temperature", "of": {"carriers": "holes"}, "method": {"name": "Boltzmann equation at a constant relaxation time, on HSE06's bands with spin–orbit coupling, as our own script fitted them to its levels and r²SCAN's", "program": "The DFT code and BoltzTraP2 26.3.1", "known_error": "In our only tests with gaps over 1 eV in r²SCAN, on three oxides and TiCoSb, whose gaps reach 2.2 eV, it fell short of all 14 measured coefficients, typically by a third."}, "notes": ["BoltzTraP2 interpolated the bands from 140 k-points that symmetry leaves distinct, and misses further points near the edges by about 1 meV.", "Each mass is that of one parabolic band with as many holes and the same conductivity or Seebeck coefficient.", "The values without an axis are for grains of all orientations side by side.", "While one sign of carrier conducts, the coefficient depends on how the relaxation time changes with energy, and not on its length. The second set of values has scattering in proportion to the density of states, which in doped crystals missed measurements by more, nearly always falling short, and sometimes had the wrong sign.", "Doping only moves the Fermi level in the static crystal's bands, which is crude at 10²¹ per cm³. Phonon drag and polarons are left out, and whether the crystal can be so doped or so heated isn't calculated.", "The remaining notes are on the crystal's structure and ground state.", "The gap of a halide in r²SCAN+rVV10 is typically 25 to 35% too narrow, by our tests."], "caution": "Some of these results are doubtful; see the notes after them.", "structure": {"origin_choice": 2, "cell": {"a": 6.975, "c": 15.058}, "sites": [["Tl", "4a", 0, 0.25, 0.125], ["Tl", "4b", 0, 0.25, 0.625], ["Cl", "16f", 0.1708, 0.0082, 0.2141]], "relaxed_in": "r²SCAN+rVV10", "starting_structure": "a calculated one from the Materials Project"}, "values": {"net_doping_per_cm3": [1e+18, 1e+19, 1e+20, 1e+21], "seebeck_coefficient_microvolt_per_K": {"300 K": [735, 537, 338, 138], "600 K": [788, 590, 391, 193], "900 K": [821, 622, 424, 226]}, "seebeck_coefficient_with_scattering_by_density_of_states_microvolt_per_K": {"300 K": [726, 528, 331, 142], "600 K": [826, 628, 430, 243], "900 K": [904, 705, 508, 316]}, "seebeck_coefficient_by_axis_microvolt_per_K": {"a": {"300 K": [738, 540, 342, 143], "600 K": [792, 593, 395, 197], "900 K": [824, 625, 427, 229]}, "c": {"300 K": [731, 533, 334, 132], "600 K": [783, 584, 386, 188], "900 K": [816, 618, 419, 222]}}, "conductivity_over_relaxation_time_1e18_per_ohm_m_s": {"300 K": [0.0045, 0.045, 0.45, 4.0], "600 K": [0.0034, 0.034, 0.34, 3.2], "900 K": [0.003, 0.03, 0.3, 2.9]}, "conductivity_over_relaxation_time_by_axis_1e18_per_ohm_m_s": {"a": {"300 K": [0.0038, 0.038, 0.38, 3.4], "600 K": [0.003, 0.03, 0.3, 2.8], "900 K": [0.0027, 0.027, 0.26, 2.5]}, "c": {"300 K": [0.006, 0.06, 0.59, 5.2], "600 K": [0.0044, 0.044, 0.43, 4.0], "900 K": [0.0037, 0.037, 0.37, 3.5]}}, "fermi_level_below_the_valence_band_top_eV": {"300 K": [-0.17, -0.11, -0.05, 0.02], "600 K": [-0.39, -0.27, -0.15, -0.01], "900 K": [-0.61, -0.43, -0.25, -0.06]}, "conductivity_mass_in_electron_masses": {"300 K": [6.2, 6.2, 6.3, 7.0], "600 K": [8.2, 8.2, 8.3, 8.9], "900 K": [9.3, 9.3, 9.4, 9.8]}, "seebeck_mass_in_electron_masses": {"300 K": [6.5, 6.5, 6.4, 5.4], "600 K": [4.9, 4.9, 4.9, 4.5], "900 K": [4.2, 4.2, 4.2, 4.0]}, "highest_power_factor_over_relaxation_time_1e10_W_per_m_K2_s": {"300 K": 8.5, "600 K": 12, "900 K": 15}, "doping_at_that_power_factor_per_cm3": {"300 K": 6e+20, "600 K": 1e+21, "900 K": 1e+21}, "seebeck_coefficient_at_that_power_factor_microvolt_per_K": {"300 K": 185, "600 K": 193, "900 K": 226}, "gap_of_these_bands_eV": 2.97}, "ground_state": {"method": "r²SCAN+rVV10", "program": "dft", "energy_above_hull_meV_per_atom": 12, "magnetic_order": "none"}, "notes_on_the_results": {"notes": ["The holes are so heavy that they may hop rather than move in bands, which the calculation assumes.", "The bands are r²SCAN's, corrected by a fit to HSE06's own levels at 35 k-points. Near the edges the fit misses a point that is left out of it by about 2 meV, on average.", "The bands have a gap of 2.97 eV, against a gap of 2.29 eV in r²SCAN with spin–orbit coupling.", "Within 0.3 eV of their top, the valence bands have maxima at a point near k = (0.35, 0.05, 0) (4 valleys) and at a point near k = (0.03, 0.33, 1) (4 valleys, 0.14 eV lower). Here k is in the reciprocal axes of the conventional cell. Valleys with a barrier of under 15 meV between them count as one.", "The highest power factor is sought among the dopings of 10¹⁷ to 10²¹ per cm³ that give the coefficient the carriers' own sign, and leave the Fermi level within 0.5 eV of the gap. At 600 and 900 K it is still rising at one of those limits."]}, "run_times": {"this_property": ["r²SCAN single point, 2 runs (12 atoms): 6 s (32 k-points) and 11 s (128 k-points) on 4 vCPUs (AMD EPYC).", "r²SCAN single point with band energies, 3 runs (12 atoms, 32 k-points): from 8 s (bands at 30 k-points) to 9 s (bands at 21 k-points) on 4 vCPUs (AMD EPYC), summing to 26 s.", "r²SCAN+SOC single point with band energies, 6 runs (12 atoms, 32 k-points): from 6 s (bands at 3 k-points) to 42 s (bands at 139 k-points) on 16 vCPUs (AMD EPYC), summing to 89 s.", "Gaussian-process model of a hybrid's correction to the bands, 3 runs: 1 to 2 s each on 4 vCPUs (AMD EPYC), summing to 4 s.", "HSE06+SOC single point with band energies, 2 runs (12 atoms, 16 k-points, light settings): 95 s (bands at 12 k-points) and 1.7 min (bands at 18 k-points) on 16 vCPUs (AMD EPYC).", "BoltzTraP2, band interpolation and Boltzmann transport (12 atoms, 9 bands, 140 irreducible k-points): 5 s on 4 vCPUs (AMD EPYC).", "BoltzTraP2, band interpolation and search for valleys (12 atoms, 9 bands, 140 irreducible k-points): 3 s on 4 vCPUs (AMD EPYC).", "Together these used 80 vCPU-minutes."]}}